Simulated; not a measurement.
{"material": "Ni on Cd₂SeTe(001)", "family": "semiconductors under one contact", "design": {"semiconductor": "Cd2SeTe", "face": "(001)", "contact": "Ni"}, "name": "Ni on Cd₂SeTe(001)", "semiconductor": "Cd2SeTe", "semiconductor_face": "(001)", "contact": "Ni", "contact_structure": "fcc", "contact_space_group": "Fm-3m", "spin": "collinear, started from parallel moments", "terminating_element": null, "segregated_element": null, "method": "Periodic cells of alternating semiconductor and contact, each with two interfaces and its own orientation of the contact, which takes the strain. The learned potential PET-MAD chose each cell's endings and arrangement. Our DFT code then relaxed all but the semiconductor's middle in r²SCAN (PAW, 480 eV). A barrier joins r²SCAN's Fermi level to the bulk's HSE06 band edges through the electrostatic potential in that middle, with spin–orbit coupling in the valence edge. It and the interface energy are means of the cell's two interfaces. The interface energy is against the bulk semiconductor and the strained contact, whose strain energy is r²SCAN's, at the chemical potentials given, which are in the middle of any range that is left free, and against the pure element for any added atoms. What any stress in that crystal adds to their difference is taken out. The comparison with measurements doesn't test that strain energy. The interface energy with no reservoir has each cell at the potentials that favour it least, of those that the two crystals allow with the difference between the two mixed elements held as given. A relaxation has settled once its forces are under 0.12 eV/Å and the next step promises under 0.03 eV, or once they are under 0.35 eV/Å and two steps have gained under 0.03 eV.", "check_against_measurements": {"summary": "The calculated electron barriers were compared with 84 published values, for cleanly laid metals and a few silicides on 16 semiconductors, and their difference between two semiconductors under one contact was 0.42 eV off (root mean square), or 0.38 eV without two partly finished cases. Diamond, SiC, GaN and ZnO were then set aside, as their barriers had been 0.6 to 1.2 eV off in separate checks of changing the contact, and on the other eleven it was 0.30 eV off, against 0.58 eV for predicting none, with barriers that were 0.16 eV too low on average, and nearly 0.4 eV on ZnS, ZnTe and CdTe. The difference between two contacts on one III–V crystal was worse than predicting none, and so was that between two nitrides or other such compounds on Si or Ge. On Ge, counting a later comparison, six of the seven contacts that were calculated under 0.35 eV measure 0.49 to 0.60. The ordered alloys, InAs, GaSb, AlSb, AlP, BP, BAs, BeTe, CdSe, the polar faces of CdS, compound contacts on any of these but Si and Ge, hole barriers, interface energies and the effect of changing the face are unchecked.", "properties": {"electron barrier": {"bar": "missed, with an error in a change of 0.42 eV, against a bar of 0.40 and 1.50 for predicting no change, once two partly finished cases are counted", "least_change_taken_as_resolved": "0.45 eV"}}, "failed": {"a barrier's change between two contacts on one III–V crystal": "an error in a change of 0.22 eV, against a bar of 0.40 and 0.17 for predicting no change", "a barrier's change between two nitrides or other such compounds on Si or Ge": "an error in a change of 0.36 eV, against a bar of 0.40 and 0.26 for predicting no change"}}, "notes": ["every interface is clean and at 0 K; the search lets the outer 3 to 4 Å of each crystal mix, which for a reactive metal can take up most or all of the contact, as that may be only 11 Å thick", "the search is short and can miss the lowest arrangement, and the barriers have no image lowering or band bending", "the k-mesh is shifted to leave out the zone's centre, so states at a band's very edge aren't sampled; a negative barrier means that the Fermi level lies in the band, and its size is rough", "VASP supplied the band edges' small steps from the k-mesh to the true extrema, and the spin–orbit shift", "the two mixed elements' chemical potentials differ as the energies of formation of CdSe and CdTe do, or as nearly as the contact allows", "Cd₂SeTe is an ordered crystal, which stands for the alloy with equal parts", "a parent compound's calculated gap is 0.2 to 0.4 eV too narrow, so this crystal's is probably narrower than the real alloy's"], "caution": "Some of these results are doubtful; see the notes after them.", "electron_barrier_eV": 0.22, "hole_barrier_eV": 0.87, "hse06_band_gap_eV": 1.1, "interface_energy_J_per_m2": 1.18, "interface_energy_with_no_reservoir_J_per_m2": 1.42, "values_are": "means over the cells", "cells_without_a_result": 2, "barrier_standard_error_eV": 0.1, "barrier_standard_error_is": "from the 0.14 eV by which such a contact's cells usually scatter", "chemical_potentials_against_the_elements_eV": {"Cd": -0.55, "Se": -0.95, "Te": -0.55, "Ni": 0.0}, "cells": [{"contact_face": "(100)", "contact_strains_percent": [1.5, 1.5], "area_angstrom2": 81.0, "formula": "Cd36Ni104Se21Te20", "electron_barrier_eV": 0.14, "hole_barrier_eV": 0.96, "interface_energy_J_per_m2": 1.16, "rough_electron_barriers_at_the_semiconductors_upper_and_lower_faces_from_the_field_in_its_middle_eV": [0.19, 0.09], "k_mesh": [4, 4, 1], "largest_force_eV_per_angstrom": 0.083, "relaxation_settled": true, "thickest_mixed_layer_angstrom": 0.0, "contact_atoms": 104, "contact_atoms_over_3.6_angstrom_from_the_semiconductors": 69, "structure_from_the_learned_potential": {"lattice_angstrom": [[9.0, 0.0, 0.0], [0.0, 9.002, 0.0], [-3.529, -3.32, 42.898]], "species": ["Ni", "Ni", "Ni", "Ni", "Ni", "Ni", "Ni", "Ni", "Ni", "Ni", "Ni", "Ni", "Ni", "Ni", "Ni", "Ni", "Ni", "Ni", "Ni", "Ni", "Ni", "Ni", "Ni", "Ni", "Ni", "Ni", "Se", "Se", "Se", "Se", "Se", "Cd", "Cd", "Cd", "Cd", "Te", "Te", "Te", "Te", "Cd", "Cd", "Cd", "Cd", "Se", "Se", "Se", "Se", "Cd", "Cd", "Cd", "Cd", "Te", "Te", "Te", "Te", "Cd", "Cd", "Cd", "Cd", "Se", "Se", "Se", "Se", "Cd", "Cd", "Cd", "Cd", "Te", "Te", "Te", "Te", "Cd", "Cd", "Cd", "Cd", "Se", "Se", "Se", "Se", "Cd", "Cd", "Cd", "Cd", "Te", "Te", "Te", "Te", "Cd", "Cd", "Cd", "Cd", "Se", "Se", "Cd", "Se", "Se", "Cd", "Cd", "Cd", "Te", "Te", "Te", "Te", "Ni", "Ni", "Ni", "Ni", "Ni", "Ni", "Ni", "Ni", "Ni", "Ni", "Ni", "Ni", "Ni", "Ni", "Ni", "Ni", "Ni", "Ni", "Ni", "Ni", "Ni", "Ni", "Ni", "Ni", "Ni", "Ni", "Ni", "Ni", "Ni", "Ni", "Ni", "Ni", "Ni", "Ni", "Ni", "Ni", "Ni", "Ni", "Ni", "Ni", "Ni", "Ni", "Ni", "Ni", "Ni", "Ni", "Ni", "Ni", "Ni", "Ni", "Ni", "Ni", "Ni", "Ni", "Ni", "Ni", "Ni", "Ni", "Ni", "Ni", "Ni", "Ni", "Ni", "Ni", "Ni", "Ni", "Ni", "Ni", "Ni", "Ni", "Ni", "Ni", "Ni", "Ni", "Ni", "Ni", "Ni", "Ni"], "cartesian_positions_angstrom": [[6.328, 8.64, -17.178], [4.96, 6.549, -17.168], [7.052, 5.153, -17.17], [8.465, 7.239, -17.145], [7.724, 1.745, -17.145], [5.65, 3.066, -17.134], [0.814, 0.334, -17.12], [3.567, 4.472, -17.114], [2.885, 7.948, -17.106], [0.156, 3.773, -17.101], [4.23, 1.048, -17.098], [1.501, 5.859, -17.093], [2.194, 2.399, -17.08], [8.003, 8.975, -15.525], [6.708, 6.883, -15.486], [5.358, 4.809, -15.475], [4.658, 8.312, -15.473], [8.794, 5.489, -15.469], [3.25, 6.196, -15.409], [5.983, 1.427, -15.403], [0.433, 2.114, -15.403], [7.398, 3.374, -15.397], [3.936, 2.717, -15.378], [1.16, 7.584, -15.321], [1.836, 4.099, -15.281], [2.51, 0.73, -15.254], [7.107, 5.147, -13.953], [0.515, 0.353, -13.949], [6.343, 8.633, -13.947], [3.105, 7.946, -13.92], [3.726, 4.495, -13.903], [1.084, 5.778, -13.307], [6.608, 2.395, -12.974], [2.203, 2.364, -12.951], [6.706, 6.825, -11.651], [8.907, 2.459, -11.134], [4.436, 2.143, -11.098], [4.159, 6.664, -10.85], [0.297, 6.824, -10.824], [4.495, 4.361, -9.315], [4.5, 8.958, -9.269], [0.048, 0.3, -9.32], [0.006, 4.499, -9.189], [6.791, 9.011, -7.854], [6.726, 4.492, -7.808], [2.236, 0.029, -7.801], [2.263, 4.477, -7.78], [6.75, 6.751, -6.324], [6.75, 2.25, -6.324], [2.25, 6.751, -6.324], [2.25, 2.25, -6.324], [0.0, 6.751, -4.631], [0.0, 2.25, -4.631], [4.5, 6.751, -4.631], [4.5, 2.25, -4.631], [0.0, 0.0, -2.94], [0.0, 4.501, -2.94], [4.5, 0.0, -2.94], [4.5, 4.501, -2.94], [6.75, 9.002, -1.47], [6.75, 4.501, -1.47], [2.25, 0.0, -1.47], [2.25, 4.501, -1.47], [6.75, 6.751, 0.0], [6.75, 2.25, 0.0], [2.25, 6.751, 0.0], [2.25, 2.25, 0.0], [0.0, 6.751, 1.693], [0.0, 2.25, 1.693], [4.5, 6.751, 1.693], [4.5, 2.25, 1.693], [0.0, 0.0, 3.384], [0.0, 4.501, 3.384], [4.5, 0.0, 3.384], [4.5, 4.501, 3.384], [6.75, 9.002, 4.854], [6.75, 4.501, 4.854], [2.25, 0.0, 4.854], [2.25, 4.501, 4.854], [6.75, 6.751, 6.324], [6.75, 2.25, 6.324], [2.25, 6.751, 6.324], [2.25, 2.25, 6.324], [0.024, 6.762, 8.017], [-0.001, 2.169, 8.045], [4.48, 6.77, 8.002], [4.498, 2.334, 8.043], [0.37, 8.941, 9.769], [4.412, 9.036, 9.648], [0.02, 4.489, 9.646], [4.386, 4.599, 9.78], [6.81, 8.766, 11.025], [6.741, 4.758, 11.066], [6.804, 2.275, 11.338], [2.142, 4.22, 11.288], [2.447, 8.897, 11.373], [2.356, 1.975, 13.042], [1.382, 5.38, 13.527], [6.24, 8.088, 13.547], [8.602, 2.908, 13.916], [4.527, 5.708, 13.922], [5.156, 2.102, 13.952], [0.391, 8.277, 13.964], [1.488, 3.266, 15.55], [3.403, 1.809, 15.615], [4.893, 3.934, 15.632], [8.352, 4.683, 15.63], [6.324, 6.041, 15.638], [0.073, 1.15, 15.642], [4.202, 7.45, 15.657], [2.161, 8.758, 15.665], [5.587, 0.42, 15.691], [6.947, 2.539, 15.691], [2.817, 5.342, 15.7], [0.762, 6.64, 15.714], [7.658, 8.07, 15.72], [3.139, 3.571, 17.33], [8.719, 2.896, 17.33], [1.785, 1.518, 17.344], [5.213, 2.207, 17.347], [3.841, 0.121, 17.355], [1.097, 4.947, 17.352], [6.631, 4.29, 17.349], [4.569, 5.66, 17.356], [8.005, 6.328, 17.361], [0.407, 8.44, 17.374], [5.932, 7.742, 17.372], [7.318, 0.815, 17.372], [2.487, 7.052, 17.38], [6.969, 2.552, 19.021], [8.36, 4.613, 19.041], [6.281, 6.001, 19.048], [7.67, 8.083, 19.037], [0.048, 1.172, 19.037], [1.434, 3.228, 19.045], [2.826, 5.305, 19.031], [0.748, 6.688, 19.04], [2.126, 8.786, 19.047], [3.503, 1.861, 19.045], [4.892, 3.929, 19.028], [4.203, 7.394, 19.053], [5.581, 0.474, 19.039], [8.702, 2.891, 20.723], [1.091, 4.962, 20.724], [8.014, 6.351, 20.718], [0.394, 8.431, 20.717], [1.777, 1.506, 20.733], [3.167, 3.586, 20.731], [4.55, 5.656, 20.725], [2.473, 7.042, 20.725], [3.858, 0.125, 20.728], [5.241, 2.202, 20.72], [6.625, 4.271, 20.722], [5.936, 7.737, 20.72], [7.316, 0.819, 20.717], [1.431, 3.236, 22.409], [2.818, 5.314, 22.414], [0.738, 6.697, 22.398], [2.12, 8.774, 22.402], [3.514, 1.852, 22.41], [4.9, 3.93, 22.408], [6.287, 6.007, 22.402], [4.208, 7.388, 22.404], [5.593, 0.466, 22.4], [6.977, 2.545, 22.402], [8.352, 4.621, 22.402], [7.665, 8.084, 22.397], [0.042, 1.158, 22.404], [3.172, 3.58, 24.084], [4.564, 5.664, 24.088], [2.461, 7.047, 24.079], [3.865, 0.118, 24.075], [5.264, 2.191, 24.083], [6.639, 4.278, 24.095], [8.01, 6.359, 24.094], [5.948, 7.741, 24.094], [7.321, 0.81, 24.09], [8.693, 2.886, 24.097], [1.063, 4.974, 24.084], [0.38, 8.426, 24.089], [1.77, 1.492, 24.084]]}, "structure_relaxed_in_r2scan": {"lattice_angstrom": [[9.0, 0.0, 0.0], [0.0, 9.002, 0.0], [-3.522, -3.32, 43.028]], "species": ["Ni", "Ni", "Ni", "Ni", "Ni", "Ni", "Ni", "Ni", "Ni", "Ni", "Ni", "Ni", "Ni", "Ni", "Ni", "Ni", "Ni", "Ni", "Ni", "Ni", "Ni", "Ni", "Ni", "Ni", "Ni", "Ni", "Se", "Se", "Se", "Se", "Se", "Cd", "Cd", "Cd", "Cd", "Te", "Te", "Te", "Te", "Cd", "Cd", "Cd", "Cd", "Se", "Se", "Se", "Se", "Cd", "Cd", "Cd", "Cd", "Te", "Te", "Te", "Te", "Cd", "Cd", "Cd", "Cd", "Se", "Se", "Se", "Se", "Cd", "Cd", "Cd", "Cd", "Te", "Te", "Te", "Te", "Cd", "Cd", "Cd", "Cd", "Se", "Se", "Se", "Se", "Cd", "Cd", "Cd", "Cd", "Te", "Te", "Te", "Te", "Cd", "Cd", "Cd", "Cd", "Se", "Se", "Cd", "Se", "Se", "Cd", "Cd", "Cd", "Te", "Te", "Te", "Te", "Ni", "Ni", "Ni", "Ni", "Ni", "Ni", "Ni", "Ni", "Ni", "Ni", "Ni", "Ni", "Ni", "Ni", "Ni", "Ni", "Ni", "Ni", "Ni", "Ni", "Ni", "Ni", "Ni", "Ni", "Ni", "Ni", "Ni", "Ni", "Ni", "Ni", "Ni", "Ni", "Ni", "Ni", "Ni", "Ni", "Ni", "Ni", "Ni", "Ni", "Ni", "Ni", "Ni", "Ni", "Ni", "Ni", "Ni", "Ni", "Ni", "Ni", "Ni", "Ni", "Ni", "Ni", "Ni", "Ni", "Ni", "Ni", "Ni", "Ni", "Ni", "Ni", "Ni", "Ni", "Ni", "Ni", "Ni", "Ni", "Ni", "Ni", "Ni", "Ni", "Ni", "Ni", "Ni", "Ni", "Ni", "Ni"], "cartesian_positions_angstrom": [[6.328, 8.628, -17.201], [4.953, 6.549, -17.197], [7.031, 5.161, -17.182], [8.448, 7.238, -17.176], [7.716, 1.744, -17.169], [5.643, 3.071, -17.154], [0.799, 0.324, -17.157], [3.566, 4.482, -17.153], [2.888, 7.948, -17.148], [0.141, 3.772, -17.135], [4.229, 1.041, -17.135], [1.481, 5.863, -17.131], [2.185, 2.39, -17.121], [7.998, 8.964, -15.522], [6.682, 6.89, -15.483], [5.331, 4.824, -15.462], [4.65, 8.304, -15.478], [8.783, 5.513, -15.479], [3.233, 6.2, -15.439], [5.977, 1.414, -15.431], [0.426, 2.099, -15.44], [7.381, 3.382, -15.426], [3.928, 2.723, -15.427], [1.161, 7.598, -15.356], [1.812, 4.107, -15.341], [2.514, 0.728, -15.288], [7.129, 5.124, -13.912], [0.52, 0.357, -13.93], [6.331, 8.67, -13.895], [3.084, 7.958, -13.9], [3.657, 4.462, -13.876], [1.099, 5.809, -13.309], [6.628, 2.396, -12.961], [2.264, 2.288, -12.939], [6.694, 6.836, -11.647], [8.945, 2.444, -11.112], [4.474, 2.154, -11.047], [4.146, 6.672, -10.811], [0.294, 6.82, -10.805], [4.496, 4.375, -9.279], [4.517, 8.961, -9.244], [0.06, 0.294, -9.296], [0.002, 4.496, -9.18], [6.806, 9.011, -7.829], [6.732, 4.49, -7.784], [2.25, 0.032, -7.778], [2.258, 4.475, -7.756], [6.75, 6.751, -6.324], [6.75, 2.25, -6.324], [2.25, 6.751, -6.324], [2.25, 2.25, -6.324], [0.0, 6.751, -4.631], [0.0, 2.25, -4.631], [4.5, 6.751, -4.631], [4.5, 2.25, -4.631], [0.0, 0.0, -2.94], [0.0, 4.501, -2.94], [4.5, 0.0, -2.94], [4.5, 4.501, -2.94], [6.75, 9.002, -1.47], [6.75, 4.501, -1.47], [2.25, 0.0, -1.47], [2.25, 4.501, -1.47], [6.75, 6.751, 0.0], [6.75, 2.25, 0.0], [2.25, 6.751, 0.0], [2.25, 2.25, 0.0], [0.0, 6.751, 1.693], [0.0, 2.25, 1.693], [4.5, 6.751, 1.693], [4.5, 2.25, 1.693], [0.0, 0.0, 3.384], [0.0, 4.501, 3.384], [4.5, 0.0, 3.384], [4.5, 4.501, 3.384], [6.75, 9.002, 4.854], [6.75, 4.501, 4.854], [2.25, 0.0, 4.854], [2.25, 4.501, 4.854], [6.75, 6.751, 6.324], [6.75, 2.25, 6.324], [2.25, 6.751, 6.324], [2.25, 2.25, 6.324], [0.026, 6.761, 7.99], [-0.001, 2.171, 8.026], [4.482, 6.78, 7.976], [4.5, 2.364, 8.021], [0.353, 8.939, 9.755], [4.415, 9.059, 9.608], [0.02, 4.494, 9.632], [4.394, 4.631, 9.785], [6.804, 8.771, 10.958], [6.753, 4.779, 11.037], [6.801, 2.285, 11.295], [2.155, 4.208, 11.232], [2.447, 8.88, 11.307], [2.33, 1.925, 13.022], [1.396, 5.38, 13.479], [6.23, 8.088, 13.498], [8.622, 2.928, 13.837], [4.525, 5.719, 13.844], [5.145, 2.068, 13.876], [0.35, 8.221, 13.877], [1.485, 3.262, 15.544], [3.417, 1.815, 15.601], [4.901, 3.927, 15.596], [8.352, 4.67, 15.626], [6.306, 6.035, 15.633], [0.064, 1.142, 15.603], [4.204, 7.449, 15.645], [2.136, 8.765, 15.649], [5.592, 0.422, 15.668], [6.954, 2.538, 15.65], [2.824, 5.332, 15.677], [0.758, 6.636, 15.689], [7.649, 8.062, 15.69], [3.144, 3.568, 17.311], [8.712, 2.878, 17.311], [1.785, 1.511, 17.323], [5.226, 2.208, 17.321], [3.835, 0.114, 17.335], [1.099, 4.95, 17.333], [6.629, 4.288, 17.327], [4.566, 5.657, 17.332], [8.002, 6.322, 17.344], [0.398, 8.439, 17.342], [5.93, 7.743, 17.348], [7.32, 0.808, 17.349], [2.486, 7.051, 17.35], [6.968, 2.548, 19.017], [8.358, 4.611, 19.035], [6.282, 5.999, 19.044], [7.666, 8.081, 19.034], [0.045, 1.161, 19.033], [1.434, 3.222, 19.038], [2.824, 5.304, 19.023], [0.748, 6.689, 19.032], [2.122, 8.784, 19.039], [3.507, 1.859, 19.035], [4.894, 3.928, 19.024], [4.2, 7.39, 19.046], [5.586, 0.468, 19.032], [8.703, 2.89, 20.74], [1.087, 4.96, 20.74], [8.012, 6.357, 20.741], [0.396, 8.427, 20.738], [1.775, 1.503, 20.75], [3.166, 3.584, 20.744], [4.55, 5.656, 20.74], [2.472, 7.043, 20.74], [3.862, 0.122, 20.742], [5.24, 2.198, 20.735], [6.628, 4.267, 20.746], [5.931, 7.732, 20.745], [7.315, 0.814, 20.743], [1.435, 3.236, 22.451], [2.818, 5.314, 22.458], [0.746, 6.694, 22.452], [2.12, 8.778, 22.453], [3.516, 1.847, 22.46], [4.893, 3.927, 22.449], [6.285, 6.005, 22.46], [4.201, 7.384, 22.458], [5.588, 0.465, 22.456], [6.976, 2.543, 22.452], [8.348, 4.622, 22.458], [7.665, 8.084, 22.457], [0.041, 1.155, 22.458], [3.168, 3.578, 24.162], [4.56, 5.658, 24.164], [2.468, 7.045, 24.162], [3.856, 0.121, 24.16], [5.256, 2.194, 24.162], [6.632, 4.274, 24.174], [8.012, 6.36, 24.172], [5.938, 7.74, 24.177], [7.315, 0.812, 24.171], [8.698, 2.887, 24.171], [1.07, 4.968, 24.157], [0.387, 8.426, 24.173], [1.772, 1.495, 24.165]]}}, {"contact_face": "(111)", "contact_strains_percent": [3.5, -0.4], "area_angstrom2": 81.0, "formula": "Cd36Ni105Se20Te20", "electron_barrier_eV": 0.31, "hole_barrier_eV": 0.79, "interface_energy_J_per_m2": 1.2, "k_mesh": [4, 4, 1], "largest_force_eV_per_angstrom": 0.064, "relaxation_settled": true, "thickest_mixed_layer_angstrom": 1.7, "contact_atoms": 105, "contact_atoms_over_3.6_angstrom_from_the_semiconductors": 69, "structure_from_the_learned_potential": {"lattice_angstrom": [[9.0, 0.0, 0.0], [0.0, 9.002, 0.0], [-4.512, -4.12, 42.708]], "species": ["Ni", "Ni", "Ni", "Ni", "Ni", "Ni", "Ni", "Ni", "Ni", "Ni", "Ni", "Ni", "Ni", "Ni", "Ni", "Ni", "Ni", "Ni", "Ni", "Ni", "Ni", "Ni", "Ni", "Ni", "Ni", "Ni", "Ni", "Ni", "Ni", "Ni", "Se", "Se", "Se", "Se", "Ni", "Cd", "Cd", "Cd", "Cd", "Te", "Te", "Te", "Te", "Cd", "Cd", "Cd", "Cd", "Se", "Se", "Se", "Se", "Cd", "Cd", "Cd", "Cd", "Te", "Te", "Te", "Te", "Cd", "Cd", "Cd", "Cd", "Se", "Se", "Se", "Se", "Cd", "Cd", "Cd", "Cd", "Te", "Te", "Te", "Te", "Cd", "Cd", "Cd", "Cd", "Se", "Se", "Se", "Se", "Cd", "Cd", "Cd", "Cd", "Te", "Te", "Te", "Te", "Cd", "Cd", "Cd", "Cd", "Se", "Se", "Se", "Se", "Cd", "Cd", "Cd", "Cd", "Ni", "Te", "Te", "Te", "Te", "Ni", "Ni", "Ni", "Ni", "Ni", "Ni", "Ni", "Ni", "Ni", "Ni", "Ni", "Ni", "Ni", "Ni", "Ni", "Ni", "Ni", "Ni", "Ni", "Ni", "Ni", "Ni", "Ni", "Ni", "Ni", "Ni", "Ni", "Ni", "Ni", "Ni", "Ni", "Ni", "Ni", "Ni", "Ni", "Ni", "Ni", "Ni", "Ni", "Ni", "Ni", "Ni", "Ni", "Ni", "Ni", "Ni", "Ni", "Ni", "Ni", "Ni", "Ni", "Ni", "Ni", "Ni", "Ni", "Ni", "Ni", "Ni", "Ni", "Ni", "Ni", "Ni", "Ni", "Ni", "Ni", "Ni", "Ni", "Ni", "Ni", "Ni", "Ni", "Ni", "Ni"], "cartesian_positions_angstrom": [[5.027, 6.838, -17.438], [0.845, 8.041, -17.435], [8.022, 0.826, -17.429], [0.236, 5.632, -17.429], [5.634, 0.244, -17.412], [7.423, 7.437, -17.419], [3.221, 8.659, -17.409], [2.631, 6.266, -17.405], [4.454, 4.431, -17.393], [8.65, 3.24, -17.399], [6.228, 2.628, -17.393], [2.063, 3.844, -17.391], [1.435, 1.457, -17.394], [6.852, 5.02, -17.388], [3.83, 2.037, -17.339], [8.804, 7.02, -15.509], [0.31, 0.432, -15.498], [7.632, 2.189, -15.482], [4.567, 8.185, -15.483], [3.986, 5.834, -15.466], [1.638, 5.274, -15.456], [6.385, 6.392, -15.466], [1.032, 2.797, -15.394], [2.212, 7.591, -15.392], [7.032, 8.771, -15.389], [5.902, 3.933, -15.373], [5.231, 1.592, -15.36], [2.807, 1.032, -15.358], [8.184, 4.643, -15.372], [3.432, 3.392, -15.352], [1.517, 8.988, -13.691], [0.682, 4.298, -13.674], [4.584, 4.543, -13.661], [5.595, 0.046, -13.633], [4.949, 6.821, -13.408], [7.586, 6.638, -13.192], [6.941, 2.624, -13.001], [2.599, 2.326, -12.824], [2.325, 6.548, -12.707], [0.055, 2.196, -11.065], [4.698, 2.3, -10.978], [4.634, 6.794, -10.928], [0.105, 6.703, -10.878], [8.962, 4.364, -9.293], [4.48, 0.076, -9.286], [4.469, 4.504, -9.276], [8.959, 0.039, -9.282], [6.731, 9.002, -7.796], [6.733, 4.497, -7.801], [2.235, 0.009, -7.818], [2.226, 4.496, -7.811], [6.75, 6.751, -6.324], [6.75, 2.25, -6.324], [2.25, 6.751, -6.324], [2.25, 2.25, -6.324], [0.0, 6.751, -4.631], [0.0, 2.25, -4.631], [4.5, 6.751, -4.631], [4.5, 2.25, -4.631], [0.0, 0.0, -2.94], [0.0, 4.501, -2.94], [4.5, 0.0, -2.94], [4.5, 4.501, -2.94], [6.75, 9.002, -1.47], [6.75, 4.501, -1.47], [2.25, 0.0, -1.47], [2.25, 4.501, -1.47], [6.75, 6.751, 0.0], [6.75, 2.25, 0.0], [2.25, 6.751, 0.0], [2.25, 2.25, 0.0], [0.0, 6.751, 1.693], [0.0, 2.25, 1.693], [4.5, 6.751, 1.693], [4.5, 2.25, 1.693], [0.0, 0.0, 3.384], [0.0, 4.501, 3.384], [4.5, 0.0, 3.384], [4.5, 4.501, 3.384], [6.75, 9.002, 4.854], [6.75, 4.501, 4.854], [2.25, 0.0, 4.854], [2.25, 4.501, 4.854], [6.75, 6.751, 6.324], [6.75, 2.25, 6.324], [2.25, 6.751, 6.324], [2.25, 2.25, 6.324], [0.001, 6.735, 8.037], [-0.001, 2.363, 7.988], [4.502, 6.723, 8.082], [4.502, 2.283, 7.972], [0.029, 0.072, 9.588], [4.539, 0.064, 9.676], [4.426, 4.442, 9.772], [0.076, 4.548, 9.816], [2.241, 8.998, 11.0], [6.825, 0.218, 11.103], [6.752, 4.304, 11.198], [2.247, 4.131, 11.37], [7.131, 2.275, 12.978], [1.843, 1.709, 12.992], [2.663, 5.94, 13.178], [6.464, 5.889, 13.211], [6.837, 8.595, 13.361], [4.38, 8.402, 13.437], [0.205, 7.875, 13.443], [4.447, 3.103, 15.126], [0.282, 4.25, 15.219], [8.642, 1.825, 15.264], [6.859, 3.704, 15.314], [1.442, 0.09, 15.325], [6.282, 1.23, 15.34], [3.299, 7.262, 15.41], [3.805, 0.691, 15.417], [0.953, 6.664, 15.443], [2.032, 2.448, 15.436], [5.093, 5.51, 15.446], [5.729, 7.837, 15.458], [7.501, 6.118, 15.513], [2.706, 4.901, 15.544], [8.049, 8.488, 15.518], [5.843, 2.645, 17.362], [1.012, 1.424, 17.376], [8.236, 3.233, 17.374], [2.82, 8.657, 17.386], [7.624, 0.869, 17.395], [5.237, 0.25, 17.398], [0.452, 8.053, 17.426], [3.43, 2.046, 17.416], [4.65, 6.86, 17.43], [6.46, 5.058, 17.427], [2.271, 6.284, 17.456], [8.876, 5.66, 17.457], [4.067, 4.458, 17.46], [1.651, 3.842, 17.463], [7.043, 7.463, 17.469], [7.207, 2.229, 19.37], [4.814, 1.624, 19.372], [2.399, 1.025, 19.372], [-0.001, 0.426, 19.38], [7.826, 4.614, 19.385], [5.432, 4.011, 19.386], [3.021, 3.419, 19.407], [0.606, 2.814, 19.38], [8.424, 7.024, 19.412], [6.019, 6.416, 19.403], [3.627, 5.821, 19.412], [1.229, 5.224, 19.413], [6.606, 8.835, 19.394], [4.208, 8.23, 19.381], [1.816, 7.632, 19.4], [6.789, 3.586, 21.355], [4.388, 2.982, 21.354], [1.979, 2.386, 21.359], [8.578, 1.789, 21.357], [7.39, 5.988, 21.368], [4.99, 5.382, 21.365], [2.589, 4.788, 21.371], [0.187, 4.191, 21.36], [7.983, 8.391, 21.372], [5.587, 7.787, 21.363], [3.189, 7.192, 21.366], [0.784, 6.595, 21.373], [6.184, 1.188, 21.36], [3.782, 0.587, 21.352], [1.38, -0.01, 21.361], [6.352, 4.958, 23.324], [3.953, 4.346, 23.325], [1.553, 3.757, 23.328], [8.151, 3.165, 23.322], [6.962, 7.355, 23.351], [4.558, 6.751, 23.333], [2.148, 6.157, 23.324], [8.751, 5.564, 23.346], [7.56, 0.758, 23.342], [5.161, 0.147, 23.332], [2.756, 8.551, 23.338], [0.353, 7.953, 23.351], [5.755, 2.55, 23.32], [3.351, 1.945, 23.324], [0.956, 1.346, 23.33]]}, "structure_relaxed_in_r2scan": {"lattice_angstrom": [[9.0, 0.0, 0.0], [0.0, 9.002, 0.0], [-4.502, -4.101, 42.822]], "species": ["Ni", "Ni", "Ni", "Ni", "Ni", "Ni", "Ni", "Ni", "Ni", "Ni", "Ni", "Ni", "Ni", "Ni", "Ni", "Ni", "Ni", "Ni", "Ni", "Ni", "Ni", "Ni", "Ni", "Ni", "Ni", "Ni", "Ni", "Ni", "Ni", "Ni", "Se", "Se", "Se", "Se", "Ni", "Cd", "Cd", "Cd", "Cd", "Te", "Te", "Te", "Te", "Cd", "Cd", "Cd", "Cd", "Se", "Se", "Se", "Se", "Cd", "Cd", "Cd", "Cd", "Te", "Te", "Te", "Te", "Cd", "Cd", "Cd", "Cd", "Se", "Se", "Se", "Se", "Cd", "Cd", "Cd", "Cd", "Te", "Te", "Te", "Te", "Cd", "Cd", "Cd", "Cd", "Se", "Se", "Se", "Se", "Cd", "Cd", "Cd", "Cd", "Te", "Te", "Te", "Te", "Cd", "Cd", "Cd", "Cd", "Se", "Se", "Se", "Se", "Cd", "Cd", "Cd", "Cd", "Ni", "Te", "Te", "Te", "Te", "Ni", "Ni", "Ni", "Ni", "Ni", "Ni", "Ni", "Ni", "Ni", "Ni", "Ni", "Ni", "Ni", "Ni", "Ni", "Ni", "Ni", "Ni", "Ni", "Ni", "Ni", "Ni", "Ni", "Ni", "Ni", "Ni", "Ni", "Ni", "Ni", "Ni", "Ni", "Ni", "Ni", "Ni", "Ni", "Ni", "Ni", "Ni", "Ni", "Ni", "Ni", "Ni", "Ni", "Ni", "Ni", "Ni", "Ni", "Ni", "Ni", "Ni", "Ni", "Ni", "Ni", "Ni", "Ni", "Ni", "Ni", "Ni", "Ni", "Ni", "Ni", "Ni", "Ni", "Ni", "Ni", "Ni", "Ni", "Ni", "Ni", "Ni", "Ni", "Ni", "Ni"], "cartesian_positions_angstrom": [[5.048, 6.835, -17.475], [0.848, 8.046, -17.463], [8.04, 0.834, -17.458], [0.258, 5.64, -17.46], [5.65, 0.245, -17.458], [7.448, 7.44, -17.441], [3.235, 8.651, -17.448], [2.652, 6.264, -17.442], [4.46, 4.425, -17.447], [8.655, 3.249, -17.44], [6.243, 2.637, -17.444], [2.062, 3.85, -17.432], [1.445, 1.463, -17.43], [6.868, 5.033, -17.429], [3.836, 2.034, -17.393], [8.81, 7.032, -15.514], [0.341, 0.443, -15.516], [7.625, 2.194, -15.522], [4.614, 8.181, -15.519], [4.012, 5.826, -15.495], [1.659, 5.283, -15.483], [6.406, 6.407, -15.489], [1.038, 2.823, -15.422], [2.234, 7.591, -15.436], [7.029, 8.801, -15.398], [5.897, 3.956, -15.432], [5.234, 1.589, -15.418], [2.808, 1.039, -15.396], [8.201, 4.648, -15.413], [3.455, 3.399, -15.407], [1.542, 8.964, -13.668], [0.69, 4.327, -13.652], [4.628, 4.513, -13.637], [5.564, 0.055, -13.593], [4.935, 6.806, -13.409], [7.562, 6.72, -13.16], [6.944, 2.572, -12.986], [2.591, 2.335, -12.799], [2.354, 6.527, -12.674], [0.049, 2.185, -11.023], [4.688, 2.278, -10.922], [4.679, 6.765, -10.899], [0.113, 6.712, -10.862], [8.932, 4.369, -9.272], [4.46, 0.044, -9.254], [4.443, 4.486, -9.236], [8.937, 0.032, -9.242], [6.717, 8.998, -7.771], [6.72, 4.498, -7.776], [2.221, 0.004, -7.798], [2.201, 4.499, -7.793], [6.75, 6.751, -6.324], [6.75, 2.25, -6.324], [2.25, 6.751, -6.324], [2.25, 2.25, -6.324], [0.0, 6.751, -4.631], [0.0, 2.25, -4.631], [4.5, 6.751, -4.631], [4.5, 2.25, -4.631], [0.0, 0.0, -2.94], [0.0, 4.501, -2.94], [4.5, 0.0, -2.94], [4.5, 4.501, -2.94], [6.75, 9.002, -1.47], [6.75, 4.501, -1.47], [2.25, 0.0, -1.47], [2.25, 4.501, -1.47], [6.75, 6.751, 0.0], [6.75, 2.25, 0.0], [2.25, 6.751, 0.0], [2.25, 2.25, 0.0], [0.0, 6.751, 1.693], [0.0, 2.25, 1.693], [4.5, 6.751, 1.693], [4.5, 2.25, 1.693], [0.0, 0.0, 3.384], [0.0, 4.501, 3.384], [4.5, 0.0, 3.384], [4.5, 4.501, 3.384], [6.75, 9.002, 4.854], [6.75, 4.501, 4.854], [2.25, 0.0, 4.854], [2.25, 4.501, 4.854], [6.75, 6.751, 6.324], [6.75, 2.25, 6.324], [2.25, 6.751, 6.324], [2.25, 2.25, 6.324], [-0.005, 6.764, 8.025], [-0.006, 2.403, 7.968], [4.507, 6.738, 8.075], [4.508, 2.302, 7.958], [-0.002, 0.115, 9.554], [4.522, 0.089, 9.659], [4.445, 4.459, 9.755], [0.075, 4.584, 9.794], [2.216, 9.057, 10.932], [6.804, 0.23, 11.082], [6.767, 4.295, 11.204], [2.253, 4.171, 11.306], [7.099, 2.244, 12.966], [1.856, 1.704, 12.948], [2.614, 5.933, 13.163], [6.457, 5.923, 13.188], [6.82, 8.598, 13.356], [4.361, 8.355, 13.428], [0.198, 7.854, 13.407], [4.392, 3.122, 14.617], [0.257, 4.218, 15.031], [8.627, 1.795, 15.298], [6.789, 3.652, 15.358], [1.433, 0.069, 15.357], [6.27, 1.213, 15.376], [3.287, 7.233, 15.44], [3.827, 0.694, 15.442], [0.938, 6.662, 15.461], [2.052, 2.417, 15.431], [5.079, 5.444, 15.46], [5.712, 7.809, 15.476], [7.472, 6.082, 15.521], [2.703, 4.878, 15.532], [8.044, 8.457, 15.518], [5.825, 2.623, 17.396], [1.001, 1.425, 17.387], [8.239, 3.216, 17.379], [2.808, 8.643, 17.402], [7.619, 0.849, 17.413], [5.227, 0.238, 17.416], [0.439, 8.037, 17.438], [3.431, 2.037, 17.426], [4.638, 6.837, 17.441], [6.452, 5.02, 17.429], [2.256, 6.248, 17.47], [8.862, 5.632, 17.455], [4.064, 4.427, 17.466], [1.653, 3.823, 17.456], [7.034, 7.438, 17.478], [7.216, 2.217, 19.402], [4.811, 1.616, 19.394], [2.404, 1.012, 19.394], [0.005, 0.415, 19.4], [7.827, 4.6, 19.403], [5.431, 4.003, 19.413], [3.023, 3.409, 19.424], [0.617, 2.808, 19.402], [8.426, 7.006, 19.43], [6.017, 6.407, 19.418], [3.622, 5.811, 19.432], [1.228, 5.208, 19.43], [6.604, 8.822, 19.41], [4.205, 8.227, 19.405], [1.817, 7.617, 19.423], [6.796, 3.588, 21.401], [4.394, 2.981, 21.392], [1.989, 2.386, 21.398], [8.582, 1.793, 21.395], [7.395, 5.985, 21.407], [5.002, 5.381, 21.403], [2.599, 4.784, 21.417], [0.195, 4.189, 21.397], [7.988, 8.388, 21.395], [5.594, 7.788, 21.397], [3.201, 7.186, 21.4], [0.791, 6.59, 21.405], [6.194, 1.19, 21.4], [3.793, 0.588, 21.398], [1.391, -0.005, 21.389], [6.372, 4.967, 23.382], [3.97, 4.362, 23.391], [1.572, 3.763, 23.388], [8.173, 3.173, 23.383], [6.972, 7.369, 23.406], [4.572, 6.764, 23.391], [2.164, 6.17, 23.377], [8.768, 5.574, 23.402], [7.58, 0.762, 23.394], [5.174, 0.162, 23.382], [2.764, 8.567, 23.394], [0.369, 7.962, 23.39], [5.772, 2.566, 23.384], [3.37, 1.956, 23.383], [0.968, 1.358, 23.38]]}}], "notes_on_the_results": {"notes": ["in cells 1 and 2 the two interfaces together are rich in the semiconductor's anions, as the search could choose among a face's endings and add atoms; a real contact with fewer to draw on could have another barrier", "at electron barriers under 0.14 eV the Fermi level is inside r²SCAN's own conduction band, whose electrons may hold the barrier up", "in 1 of its 2 cells the two crystals have mixed, so the interface isn't abrupt: the barrier there is that of the mixed layer found, and not of the contact's own crystal and face, and the interface energy includes the heat of that reaction, as far as this thin cell and short search let it go", "the search could add or remove atoms at the chemical potentials given, as if from a reservoir, and the interface energy includes what that gained; had the two crystals been their only source, with pure elements left over or the alloy's proportions shifted, the same cells would give 1.42 J/m², or less if those elements reacted in turn", "along (001) this ordered alloy is a stack of pure planes, and the search tried only three of each face's four endings, so which parent compound's layer meets the contact, and a surplus of up to a plane, may come from that limit or from only a slight preference", "the learned potential has no spin; in r²SCAN the moments were started parallel, and some may have turned over; no other start was tried, though another order may lie lower, and the real crystal may be antiferromagnetic or nonmagnetic"]}, "run_times": ["structure search with the learned potential PET-MAD, 5 runs (175 to 222 atoms): 1,124 to 1,635 s each on 16 vCPUs (AMD EPYC).", "r²SCAN relaxation in our DFT code, 2 runs (181 atoms): 721 to 1,639 s each on 60 vCPUs (AMD EPYC, Intel Xeon).", "r²SCAN single point in our DFT code, 2 runs (181 atoms): 1,000 to 1,150 s each on 60 vCPUs (AMD EPYC, Intel Xeon).", "r²SCAN single point in our DFT code, with no result as it stopped with an error, 4 runs: 8 to 1,578 s each on 60 vCPUs (AMD EPYC, Intel Xeon).", "r²SCAN relaxation of the bulk contact, strained and unstrained, in our DFT code, 2 runs (1 atoms): 44 to 141 s each on 4 vCPUs (AMD EPYC, Intel Xeon)."]}